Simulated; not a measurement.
{"formula": "TaTe4I", "space_group": "P-1", "property": "point defect", "of": {"defect": "I vacancy"}, "method": {"name": "HSE06 supercell at one k-point, with the atoms held where r²SCAN+rVV10 left them after a search in PBEsol, and corrected for its size", "program": "VASP 6.6.1, with our DFT code for the band gap and the permittivities, and pydefect 0.10.1 for the correction", "known_error": "Seven anion vacancies' levels were 0.5 eV from measured ones on average."}, "caution": "Some of these results are doubtful; see the notes after them.", "structure": {"cell": {"a": 6.729, "b": 7.918, "c": 8.568, "alpha": 112.53, "beta": 102.53, "gamma": 101.03}, "sites": [["Ta", "2i", 0.2495, 0.0013, 0.4989], ["Te", "2i", 0.0315, 0.8773, 0.7069], ["Te", "2i", 0.1198, 0.3288, 0.6704], ["Te", "2i", 0.3836, 0.8568, 0.1916], ["Te", "2i", 0.4614, 0.7483, 0.5751], ["I", "2i", 0.2489, 0.4004, 0.0728]], "relaxed_in": "r²SCAN+rVV10", "starting_structure": "a calculated one from the Materials Project"}, "values": {"host_band_gap_eV": 0.68, "stable_charges": null, "transition_levels": null}, "ground_state": {"method": "r²SCAN+rVV10", "program": "our DFT code", "energy_above_hull_meV_per_atom": 0, "magnetic_order": "none"}, "notes_on_the_results": {"notes": ["Charges from +3 to −1 were calculated, in a supercell of 48 atoms whose images lie 11.3 Å apart. There, at one mean-value k-point, away from Γ, VASP relaxed 15 defect structures with PBEsol, and then, with r²SCAN+rVV10, the best at each charge that the defect held. A relaxation stops, often at its first step in the second functional, once it is predicted to gain under 4 meV more in the first or 8 meV in the second, and that gain is counted. One that runs out of steps may have up to 50 meV left. The size correction (after Kumagai and Oba) uses a static permittivity of 10 to 39 by axis, from our DFT code's perturbation theory with r²SCAN. That functional gives this crystal a direct gap of only 0.50 eV, so the permittivity is a rough one, from a coarse k-mesh that avoids the points of high symmetry.", "VASP then ran HSE06 on four of the defect's structures and on the perfect cell, with the atoms held. Those are the states that were stable in r²SCAN or might become so, and the hybrid hasn't tested any other charge. The valence-band top is the perfect cell's highest level, moved by r²SCAN's step from its k-point to the true top, and the gap of 0.7 eV is HSE06's by our DFT code. These values leave out spin–orbit coupling, which narrows the ground state's gap by 0.08 eV.", "A charge of −1 isn't counted, since its last carriers are probably the band's own, which only so small a cell holds near the defect.", "As the Fermi level rises through the gap, the defect's charge seems to go from +1 to −1. (+1/−1) isn't settled, and came out 0.59 eV above the valence-band top and 0.08 eV below the conduction-band bottom. It takes more than one electron at once, but there the charge 0 lies 0.07 eV higher by a hydrogen-like estimate, so near that a negative U isn't shown.", "Counting from the valence-band top, the study from r²SCAN+rVV10's energies, in the same gap, has (+1/0) shallow, about 0.015 eV from the conduction-band bottom by a hydrogen-like model.", "At a charge of +1, its 2 nearest Te (at first 3.16 to 3.23 Å away) move about 0.25 Å outwards. At a charge of −1, its 2 nearest Te (at first 3.16 to 3.23 Å away) move about 0.2 Å outwards.", "In HSE06 some of the charge is in a band at a charge of 0, so that state is left out.", "The remaining notes are on the crystal's structure and ground state.", "In r²SCAN+rVV10, a gap as narrow as this crystal's is often half the real one, or less."]}, "run_times": {"this_property": ["Our DFT code, r²SCAN single point (12 atoms, 36 k-points): 15 s on 4 vCPUs (AMD EPYC).", "Our DFT code, r²SCAN single point (12 atoms, 120 k-points): 14 s on 16 vCPUs (AMD EPYC).", "Our DFT code, r²SCAN single point with band energies, 3 runs (12 atoms, 72 k-points): from 12 s (bands at 30 k-points) to 35 s (bands at 204 k-points) on 16 vCPUs (AMD EPYC), summing to 64 s.", "Our DFT code, HSE06 single point with band energies (12 atoms, 48 k-points, bands at 5 k-points): 3.3 min on 32 vCPUs (AMD EPYC).", "Our DFT code, HSE06 single point (12 atoms, 48 k-points): 2.1 min on 32 vCPUs (AMD EPYC).", "Our DFT code, r²SCAN single point with band energies (12 atoms, 60 k-points, bands at 4 k-points): 28 s on 4 vCPUs (AMD EPYC).", "Our DFT code, r²SCAN DFPT permittivity and Born charges with their ground state (12 atoms, 36 k-points): 7.5 min on 16 vCPUs (AMD EPYC).", "Our DFT code, r²SCAN DFPT Γ-point phonons with their ground state (12 atoms, 36 k-points): 67 s on 16 vCPUs (AMD EPYC).", "pydefect, finite-size charge corrections, 20 runs: 2 to 4 s each on 4 vCPUs, summing to 55 s.", "Its runs, timed or not, include those on the perfect crystal, and the semilocal search for the defect's structures."]}}